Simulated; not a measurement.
{"formula": "Tl4SnTe3", "space_group": "I4/mcm", "property": "refractive index and optical absorption", "method": {"name": "r²SCAN with spin–orbit coupling, by independent particles, with the shift that would give HSE06's gap without the coupling, and without excitons, local fields or phonons", "program": "dft"}, "notes": ["Optical spectrum by independent particles, in the DFT code with r²SCAN and spin–orbit coupling, on the structure that r²SCAN+rVV10 relaxed, without excitons, local fields or phonons. Each transition is smeared by 0.1 eV, which limits how well an onset is placed.", "The remaining notes are on the crystal's structure and ground state.", "The ground state's two gaps alone don't show whether spin–orbit coupling has inverted the bands.", "With spin–orbit coupling a gap in r²SCAN+rVV10 is usually too narrow, unless the bands are inverted, so it needn't be nearer the real one than the gap without."], "caution": "Some of these results are doubtful; see the notes after them.", "values": {"refractive_index_at_589_nm": null, "onset_of_direct_absorption_at_1_per_μm_eV": null}, "structure": {"cell": {"a": 8.823, "c": 13.042}, "sites": [["Tl", "16l", 0.1456, 0.6456, 0.1608], ["Sn", "4c", 0, 0, 0], ["Te", "4a", 0, 0, 0.25], ["Te", "8h", 0.3341, 0.8341, 0]], "relaxed_in": "r²SCAN+rVV10", "starting_structure": "a calculated one from the Materials Project"}, "ground_state": {"method": "r²SCAN+rVV10", "program": "dft", "energy_above_hull_meV_per_atom": 5, "magnetic_order": "none"}, "notes_on_the_results": {"notes": ["Since the unshifted direct gap with the coupling is so narrow, none of the figures in these notes is given as a value.", "Every transition is moved down by 0.02 eV, which without the coupling would make the least direct gap 0.22 eV, as in HSE06. The coupling narrows r²SCAN's least direct gap by 0.16 eV, to 0.08 eV, which the shift makes 0.06 eV. It narrows r²SCAN's band gap by 0.16 eV, and the same change turns the 0.22 eV in HSE06 into 0.06 eV.", "Averaged over polarisations, absorption reaches 1 per μm (10⁴ cm⁻¹) at 0.55 eV, which is 0.49 eV above the band gap of 0.06 eV, and 10 per μm at 0.93 eV. At 589 nm (2.10 eV) it is 75 per μm. Direct absorption that is under 1 per μm, but can still matter in a thick piece, begins at the least direct gap of 0.06 eV.", "Some polarisation reaches 1 per μm at 0.44 eV, and at 0.63 eV all of them do, a spread of 0.19 eV. By axis, it is first reached at 0.63 eV across c and 0.44 eV along c.", "Up to 7 eV, the mean ε₂ has a peak of 35 at 1.9 eV.", "With the ions held, the mean permittivity is 26.91 in the static limit, for a long-wave index of 5.19 and a birefringence of 0.319. At 589 nm the mean refractive index is 4.61 (4.65 across c and 4.51 along c), with a birefringence of 0.147. That photon's energy lies above the direct gap, so the index there is the real part of a complex one, and can change fast with the wavelength. The mean index doesn't rise from 656 nm to 486, where it is 5.34 and 3.52, so it has no Abbe number.", "Sunlight (AM1.5G) offers 69.0 mA/cm² above the band gap of 0.06 eV, of which a film 500 nm thick on a mirror, with no reflection at its front, absorbs 65.1. With only the radiative loss of a perfect absorber with that gap, the film's efficiency would be 0.1%.", "Without the coupling, by the same functional and shift, absorption would reach 1 per μm at 0.66 eV, which is 0.44 eV above its band gap of 0.22 eV; the spread between polarisations would be 0.29 eV; at 589 nm the absorption would be 65 per μm and the index 5.61; the film's efficiency would be 1.7%.", "With the coupling the unshifted direct gap is under 0.15 eV. In this sum one k-point at so narrow a gap stands for its whole cell of the mesh, or is missed, so the absorption near the edge and the permittivity can be out several times over.", "The remaining notes are on the crystal's structure and ground state.", "The crystal lies 5 meV per atom above another structure of this formula, one from our own calculations in space group Cc.", "In r²SCAN+rVV10, a gap as narrow as this crystal's is often half the real one, or less."], "on_the_method": {"known_error": "Our tests don't cover a spectrum that fails its checks."}}, "run_times": {"this_property": ["r²SCAN single point, 2 runs (16 atoms): 13 s (3×3×3 k-mesh) and 15 s (75 k-points) on 4 vCPUs (AMD EPYC).", "r²SCAN single point with band energies, 2 runs (16 atoms, 75 k-points): 8 s (bands at 17 k-points) and 13 s (bands at 34 k-points) on 16 vCPUs (AMD EPYC).", "r²SCAN single point with band energies (16 atoms, 75 k-points, bands at 10 k-points): 20 s on 4 vCPUs (AMD EPYC).", "HSE06 single point with band energies, 3 runs (16 atoms, 3×3×3 k-mesh): from 44 s (bands at 3 k-points) to 56 s (bands at 5 k-points) on 16 vCPUs (AMD EPYC), summing to 2.5 min.", "r²SCAN+SOC single point with band energies (16 atoms, 3×3×3 k-mesh, with a search for the band edges over many further k-points): 21 s on 16 vCPUs (AMD EPYC).", "r²SCAN+SOC ground state and band symmetries (16 atoms, 4×4×4 k-mesh): 2.5 min on 16 vCPUs (AMD EPYC).", "r²SCAN+SOC single point with independent-particle optics (16 atoms, 75 k-points, 2,025-point k-mesh for the optics, 176 empty bands): 1.8 h on 32 vCPUs (AMD EPYC).", "r²SCAN single point with independent-particle optics (16 atoms, 75 k-points, 2,025-point k-mesh for the optics, 88 empty bands): 4.2 min on 16 vCPUs (AMD EPYC).", "r²SCAN single point with independent-particle optics (16 atoms, 75 k-points, 88 empty bands): 25 min on 4 vCPUs (AMD EPYC).", "Together these used 61 vCPU-hours."]}}